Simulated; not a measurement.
{"formula": "Bi7Ru3O18", "space_group": "Cm", "property": "band gap and magnetic moments under pressure", "method": {"name": "r²SCAN, from cells of slightly less and more volume with the shape and atoms relaxed, at 0 K", "program": "dft", "known_error": "In our tests of r²SCAN on nine mostly stiff crystals without moments, the gap's dE/d ln V was on average 1.0 eV from the measured one and its dE/dP 7 meV per GPa, though a soft crystal's error per GPa can be many times that, and those tests say nothing of a magnet's slopes."}, "notes": ["The slopes leave out spin–orbit coupling, which can change them.", "The remaining notes are on the crystal's structure and ground state.", "The magnetic orders were compared without spin–orbit coupling, which is strong on Ru, and can change which is lowest.", "r²SCAN can choose the wrong magnetic order, or give one to a crystal that really has none."], "caution": "Some of these results are doubtful; see the notes after them.", "values": {"gap_slope_with_pressure_meV_per_GPa": -78.9, "gap_slope_with_log_volume_eV": 6.82, "least_direct_gap_slope_with_log_volume_eV": 4.27, "log_moment_slope_with_log_volume": 0.24, "hydrostatic_bulk_modulus_GPa": 86.5}, "structure": {"cell": {"a": 31.946, "b": 7.48, "c": 6.544, "beta": 95.2}, "sites": [["Bi", "2a", 0, 0, 0], ["Bi", "2a", 0.0891, 0, 0.6697], ["Bi", "2a", 0.1921, 0, 0.381], ["Bi", "2a", 0.2932, 0, 0.0451], ["Bi", "2a", 0.391, 0, 0.3603], ["Bi", "2a", 0.4784, 0, 0.9905], ["Bi", "2a", 0.5875, 0, 0.7567], ["Bi", "2a", 0.6753, 0, 0.3707], ["Bi", "2a", 0.7875, 0, 0.1315], ["Bi", "2a", 0.8959, 0, 0.264], ["Bi", "4b", 0.1996, 0.2497, 0.8543], ["Bi", "4b", 0.4925, 0.2448, 0.4945], ["Ru", "4b", 0.0842, 0.2508, 0.22], ["Ru", "4b", 0.2844, 0.2494, 0.582], ["Ru", "4b", 0.396, 0.2548, 0.7905], ["O", "2a", 0.0214, 0, 0.6609], ["O", "2a", 0.0702, 0, 0.281], ["O", "2a", 0.1721, 0, 0.6875], ["O", "2a", 0.2274, 0, 0.0305], ["O", "2a", 0.2684, 0, 0.6261], ["O", "2a", 0.4114, 0, 0.7271], ["O", "2a", 0.4557, 0, 0.3364], ["O", "2a", 0.5147, 0, 0.7128], ["O", "2a", 0.5965, 0, 0.1821], ["O", "2a", 0.6571, 0, 0.6886], ["O", "2a", 0.7229, 0, 0.1174], ["O", "2a", 0.7927, 0, 0.5278], ["O", "2a", 0.8859, 0, 0.8356], ["O", "2a", 0.961, 0, 0.267], ["O", "4b", 0.0222, 0.2892, 0.1695], ["O", "4b", 0.0729, 0.2876, 0.5144], ["O", "4b", 0.0875, 0.2085, 0.9364], ["O", "4b", 0.1438, 0.2122, 0.2936], ["O", "4b", 0.2215, 0.2857, 0.536], ["O", "4b", 0.2707, 0.2859, 0.8743], ["O", "4b", 0.2906, 0.211, 0.295], ["O", "4b", 0.3397, 0.2063, 0.6845], ["O", "4b", 0.3898, 0.2065, 0.0686], ["O", "4b", 0.409, 0.2863, 0.494], ["O", "4b", 0.4566, 0.2888, 0.8476]], "relaxed_in": "r²SCAN", "starting_structure": "a guess, made by putting other elements into another crystal's structure, and relaxing or resizing it with learned potentials"}, "ground_state": {"method": "r²SCAN", "program": "dft", "energy_above_hull_meV_per_atom": 0, "band_gap_eV": 0.38, "band_gap_with_spin_orbit_eV": 0.34, "magnetic_order": "antiferromagnetic"}, "notes_on_the_results": {"notes": ["With 1% less and more volume (steps of 0.01 in ln V), and the shape and atoms relaxed, in the same magnetic order, the pressure changes by +0.89 and −0.84 GPa, which is a bulk modulus of 86.5 GPa. Each 1% of volume changes a by 0.57%, b by 0.20% and c by 0.29%, and the angles too.", "The r²SCAN gap changes by −68 meV when squeezed and by +68 meV when stretched, so dE/d ln V is 6.82 eV and dE/dP is −78.9 meV per GPa.", "The least direct gap changes by −42 meV when squeezed and by +43 meV when stretched, so its dE/d ln V is 4.27 eV and its dE/dP is −49.3 meV per GPa.", "The integral of the spin density's size, which is 0.25 μB per atom, changes by −0.23% when squeezed and by +0.25% when stretched, so d ln m/d ln V is 0.24.", "Its elastic constants didn't settle whether the structure is mechanically stable, and these results are for it with its symmetry kept.", "The remaining notes are on the crystal's structure and ground state.", "The ground state's band edges weren't searched for again with spin–orbit coupling, so its gap with that may be too wide.", "Without a U, the gap in r²SCAN of a compound with moments on an open d shell can be several times too narrow."]}, "run_times": {"this_property": ["r²SCAN relaxation in a fixed cell, 7 runs (56 atoms, 60 k-points, spin-polarised): from 3.0 min (1 step) to 18 min (8 steps) on 16 vCPUs (AMD EPYC), summing to 77 min.", "r²SCAN single point with band energies, 3 runs (56 atoms, 60 k-points, bands at 55 k-points, spin-polarised): 3.8 to 4.2 min each on 16 vCPUs (AMD EPYC), summing to 12 min.", "Together these used 24 vCPU-hours."]}}